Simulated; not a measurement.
{"formula": "CaRhIr2Al4", "space_group": "R-3m", "property": "Mössbauer parameters", "of": {"nucleus": "193Ir"}, "method": {"name": "r²SCAN", "program": "dft", "known_error": "These runs use's own PAW data, which differ from the ground state's."}, "notes": ["Spin–orbit coupling is left out, which can move the gradients at and beside Ir. In our tests it moved some heavy elements' by next to nothing, and Bi's in Bi₂Se₃ by over half."], "values": {"sites": {"Ir": {"isomer_shift_mm_per_s": 0.41, "quadrupole_splitting_mm_per_s": 0.18, "Vzz_1e21_V_per_m2": 1.19, "asymmetry": 0, "Vzz_axis": "along c (towards a neighbouring Al)"}}}, "structure": {"cell": {"a": 4.204, "c": 26.202}, "sites": [["Ca", "3a", 0, 0, 0], ["Rh", "3b", 0, 0, 0.5], ["Ir", "6c", 0, 0, 0.2357], ["Al", "6c", 0, 0, 0.133], ["Al", "6c", 0, 0, 0.4072]], "relaxed_in": "r²SCAN", "starting_structure": "a calculated one from the Alexandria database"}, "ground_state": {"method": "r²SCAN", "program": "dft", "energy_above_hull_meV_per_atom": 70, "magnetic_order": "none"}, "notes_on_the_results": {"notes": ["The parameters are for atoms at rest. Velocities are for the γ ray of 73 keV. The splitting has the sign of eQVzz, for the ground level's tabulated quadrupole moment Q of +751 mb (Stone, IAEA, INDC(NDS)-0833, 2021).", "By Löwdin's projections in the DFT code, Ir's d orbitals hold 8.21 electrons, and dxy + dx²−y² − (dxz + dyz)/2 − dz² is +0.02, with z along the axis of Vzz. These counts move charge from anions to cations, so they compare only between sites with like neighbours, and to about 0.03 electron. A positive imbalance makes Vzz more positive, but uneven p orbitals, which aren't counted, often outweigh it.", "The isomer shift is against Ir metal, from the density at the nucleus by a straight line that is fitted to the measured shifts of 7 sites. So few sites make the known error itself unsure, and five of them are complex ions, which we calculated in salts of our own choice."]}, "run_times": {"this_property": ["r²SCAN single point with electric field gradients (8 atoms, 3,200 k-points): 33 s on 4 vCPUs (Intel Xeon).", "r²SCAN single point with electric field gradients on a coarser k-mesh as a check (8 atoms, 1,350 k-points): 24 s on 4 vCPUs (Intel Xeon).", "r²SCAN single point (8 atoms, 722 k-points): 13 s on 4 vCPUs (AMD EPYC).", "Together these used 4.7 vCPU-minutes."]}}